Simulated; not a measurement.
{"film": "Rh", "face": "Rh(100)", "precursor": "Rh(hfac)(CO)2", "co_reactants": ["H2"], "abbreviations": {"Hhfac": "hexafluoroacetylacetone (enol), C5H2O2F6", "hfac": "hexafluoroacetylacetonate, C5HO2F6"}, "about": "A calculated cycle of thermal atomic layer deposition (ALD), in growth on one face of the film itself, so it says nothing of nucleation on another material. Its values are calculated, and use a measurement only where they say so. The precursor and the process may never have been tried, and volatility wasn't calculated. * marks an adsorbed species, (g) a gas and (s) a solid. Formulas show which atoms are joined, and no multiple bonds.", "caveat": "In rev-vdW-DF2's tests of this slab with Cl, CO and an adatom, a finer k-mesh than the energies' moved an energy of adsorption by up to 0.01 eV (0.6%), a wider cell (where the site was the same) by 0.007 eV (0.4%), and more held layers by 0.02 eV (1.1%), where the percentages are of those energies' mean size.", "series": ["Thermal ALD on Rh(100) with H2, in which the metal's precursor changes", "Thermal ALD on Rh(100) from Rh(hfac)(CO)2, in which the co-reactant changes", "Thermal ALD from Rh(hfac)(CO)2 and H2, in which the film or its face changes"], "conditions": "Rh(hfac)(CO)2 at 10 Pa for 2 s, then H2 at 100 Pa for 10 s, each followed by 5 s in vacuum.", "method": {"slab": "The slab was cut from the crystal at rev-vdW-DF2's lattice (a = 3.811 Å), and is 7.6 Å thick, with its lowest 60% of atoms held. In rev-vdW-DF2 its surface energy is 14% above that of the lowest face that was tried, (111).", "dft": "Plane-wave PAW DFT in our DFT code. Each adsorbed fragment and each step was calculated alone on a slab about 11 to 14 Å wide. Learned potentials proposed poses and paths, and rev-vdW-DF2 gave the structures and the adsorbates' harmonic vibrations. r²SCAN+rVV10, optB88-vdW and RPBE are single points on those. optB88-vdW is close kin to rev-vdW-DF2, so their agreement shows little. RPBE has no dispersion, and can leave a molecule unbound on those structures, which acts as a false barrier to its landing, so its kinetics means little for bulky precursors.", "network": "The steps were listed by rule: the loss of each ligand, the scissions of small fragments, chosen transfers of H and of ligands, and the ways to volatile products. A step outside that list may be faster. A metal complex or silane that any of our cycles doses is taken only in the pose in which it lands, even where a step makes it on the face. Some have a form that is lower by 0.2 to about 2 eV, so such a step can be far too slow. A larger ligand breaks down only by the one or two routes that a rough search with the learned potential PET-MAD found easiest, and takes H in one order. That choice matters: for one Ru precursor, adding other cycles' carbon fragments cut the growth 7 to 600 times, and the precursor's own deposition thousands of times.", "rates": "Harmonic transition-state theory, on the adsorbates' own modes less a saddle's lowest, with those under 50 cm⁻¹ raised to that, and ideal gases with their full entropy. There's no tunnelling, and equivalent paths count once. Diffusion and a molecule's landing in its adsorbed state are assumed to have no barrier. An atom joins or leaves a solid, with no barrier, as a bare adatom. On a flat face a lone one usually lies well above the solid, so the last ligand may leave more easily at a real step or island. A metal atom can also do so with one of the face's O, as at a kink, and in a further run with one halogen. Either can give etching, which may or may not be real. Where DFT's layers of a compound film's own elements, or of Al or Zn, gather into islands, atoms also pass straight between those and the solids, which can speed etching as well as growth, though a step's values are a lone adatom's. Other atoms first have to leave theirs.", "simulation": "Our own mean-field rate equations, with 15 sites a nm² and nothing fitted to measurements, ran from the clean face for up to 100 cycles. Residues can go on building up for thousands, so even a growth that isn't marked as still changing may later fall, or stop. By-products never return, one with a metal, Si or B but no C or H leaves no faster than its vapour pressure in that functional allows (where it isn't also a reactant, and the calculated solids and 100 Pa of O2 can make it up; RPBE's is often many powers of ten above the others', and can give false etching), and the face keeps its structure. In a cycle, residues stay on top and block the face, and a solid that their chemical potentials favour is only noted. The precursor was also run by itself, on the steps that all its cycles on this face share, and once more with its metal's carbides, nitrides, oxides and phosphides free to grow and one atomic layer of the film within reach. Any carbon of its own can also become graphite, with no barrier, in a third such run, and in no other. In those three its own O, and its N except on a nitride, are crowded as its other fragments are. No other solid has a surface of its own, so the model can miss the growth of an oxide that ends a real window. The cycles ended sooner only where they repeated exactly, or were very slow to integrate. Any others are marked as still changing if their deposit varied by over 5% plus 0.005 atoms a nm² in the last 30, unless they swing. A swing's mean can depend on the time steps. Bare foreign adatoms that are under 1e-20 a site name no solid, unless the face also holds islands of them, or bare carbon chains.", "crowding": "A fragment's binding weakens as in DFT's layers of it, or of one with the same two or more atoms other than H, and steeply beyond the densest, which a small cell can make too sharp for a large ligand. Any other, and NH3, is raised by the layer's spreading pressure times its van der Waals footprint, and if it's volatile by at most its binding. Any attraction in DFT's layers is left out, unless single atoms gather into islands. A gas with a calculated vapour pressure counts as volatile above 1e-4 Pa, a sharp switch that can itself start or stop the growth. Only this cycle's own layers lend their curves, so another cycle on this face may crowd the same fragment differently. A molecule that may lie on top of the layer takes almost no room, so one that evaporates slowly can pile up past a layer. A metal complex's saddle is raised as its reactants are, and any other by the mean of its two sides. There are no hydrogen bonds between unlike species, so NH3 and H2O are hindered too much. In 5678 of our rev-vdW-DF2 calculations of a fragment or a saddle in a layer of another, made after this rule was chosen, the mean rise was 0.52 eV, and 0.80 eV by this rule, whose mean error was 0.50 eV (77% of the rises' mean size). 40% of those layers were of O, CO, Cl or F, and 75% on pure metals. A full layer can jam, since a step's products need their whole size in it, which can give a false lack of growth. Growth can be very sensitive to those sizes: making one residue 7% smaller cut one cycle's a hundredfold, and giving fragments that differ only in H their own sizes, in place of one, moved some onsets by over 200 K, in several functionals alike. The model also assumes that H crowds only H, that bare metal atoms crowd only each other, that a co-reactant's own O, N, halogen, Si, B, Al or Zn species crowd only each other (but for O beside a halide or oxide precursor), and that all the rest crowd each other. In DFT's layers those groups do crowd each other. The assumption stands in for a real layer's defects and for reactions on top of it, so the groups' amounts can add up to more than a real face holds. One further run has a single group. Where a layer was calculated in two cells, and its lone fragment binds more strongly in the wider one than in the narrower, that gain is left out, as is any smaller repulsion."}, "checks_against_measurements": ["This model missed our pass mark against published processes (70% of each outcome right, and temperatures within 50 K, better than guessing their median and 75% in order). So did an earlier version, whose cases guided its changes. It ran at its own doses, on flat faces, and is fitted to no case, but wasn't built blind to any. Growth counted, self-limited or not, at any temperature that the paper tried, unless one foreign solid stayed favoured. The figures are rev-vdW-DF2's. Its new cases are too few for a pass. Of 6 processes that grew the metal, it grew it in 3, but all of those are just old cases with one more dose. In 6 that grew an oxide or a nitride, it grew no metal, but nothing else either. For 7 precursors, its temperatures of decomposition were a mean 219 K from the published ones (42% of the absolute temperature; +162 K with its sign), or 120 K (23%; +40 K) if their carbon can become graphite, against 85 K for guessing their median. Many of the published ones are only upper bounds, and one is disputed. On the old cases, which are no test of the changes, it grew the metal in 19 of the 24 that did (RPBE in 4, and rev-vdW-DF2 in 2 if every adsorbate crowds every other), and wrongly in 3 of the 11 that didn't. It was off by 78 K (16%; +58 K) in 18 lowest reported temperatures of growth, against 47 K for guessing, and by 267 K (50%; +255 K) in 8 of decomposition, or 126 K (24%; +37 K) with graphite, against 86 K. Temperatures outside 50 to 650 °C count as those ends, and without graphite 9 of the 15 precursors didn't decompose below 650 °C. Most of the processes that grew the metal burn the ligands of Ru, Rh or Ir, and none confirms the model's growth from a chloride, or of a silicide or an aluminide.", "The model also missed our pass mark on published processes for Co, Cu, Ni, Pt, W and four nitrides, with no silicide or aluminide among them. They were listed beforehand, but the model was then changed after runs on closely related cycles, and a few weren't calculated. In rev-vdW-DF2 it grew the metal in 13 of 15 that did (7 if every adsorbate crowds every other, and 4 in RPBE), though two of those were only a Cu precursor's own decomposition. The count stayed at 13 until more of nitrogen's steps were added, which made it 14, but that came after these results had been seen, so the gain is no test. It grew the metal in just 2 of 12 more that had been set aside as poorer tests. It grew a conducting nitride in 2 of 10 that did, and only from 450 °C. Of 28 that gave an oxide, another nitride or nothing, it wrongly grew the conductor in 11 (4 with that crowding), and nothing in 14. With O₂ or O₃ as the only co-reactant, all 12 processes of Co, Cu, Ni and W really gave oxides, but it gave the metal in 7. It was off by a mean 122 K (23% of the absolute temperature; +89 K with its sign) in 11 lowest reported temperatures of growth, most of all on the nitrides, against 79 K for guessing their median. In 11 temperatures of decomposition, many only bounds and none on Cu or Ni, it was off by 264 K (51%; +264 K), or 135 K (26%; +84 K) with graphite, against 66 K. Those figures count as 650 °C the 2 that didn't grow below that, and the 7 that didn't decompose (1 with graphite).", "Against the tabulated enthalpies of 26 whole reactions of 12 precursors (halides, carbonyls and RuO₄), for each molecule of precursor, the mean absolute error was 1.57 eV (47% of the mean size) in rev-vdW-DF2, 1.59 (47%) in r²SCAN+rVV10, 1.94 (57%) in optB88-vdW and 1.76 (52%) in RPBE. Every one was too far uphill in every method, so the methods' spread doesn't show this error. VASP repeated three of them in all but RPBE, and was a further 0.05 to 0.36 eV uphill (2% to 13% of the error). In rev-vdW-DF2, 93 differences between them of over 0.3 eV (5.1 on average) were 15% off, and 95% had the right sign. So rev-vdW-DF2 missed our pass mark (0.5 eV and 15%). For 3 that burn two precursors' ligands, the mean absolute error was 5.53 eV (8.9% of the mean size) in rev-vdW-DF2, 4.46 (7.1%) in r²SCAN+rVV10, 5.67 (9.1%) in optB88-vdW and 4.88 (7.8%) in RPBE. So rev-vdW-DF2 missed our pass mark (the same).", "Against 15 barriers of small molecules on Ru, Rh, Ir and NiAl, derived from measurements (three are those of functionals that match molecular beams, one of them RPBE), the mean absolute error was 0.41 eV (46% of the mean size) in rev-vdW-DF2, 0.50 (55%) in r²SCAN+rVV10, 0.35 (39%) in optB88-vdW and 0.16 (18%) in RPBE. On average rev-vdW-DF2 put the 7 from the gas 0.56 eV (77%) too low, the 5 splittings on the surface 0.29 eV (31%) too low and the 3 recombinations 0.28 eV (22%) too high. In rev-vdW-DF2, 29 differences between them of over 0.2 eV (0.87 on average) were 58% off, and 86% had the right sign. So rev-vdW-DF2 missed our pass mark (0.2 eV and 25%, with differences under 50% off and 85% right in sign). RPBE met it. Trends between faces are barely tested. No measured case had a halogen, a precursor or a large ligand, or was on Mo or a silicide.", "Against 9 binding energies of H, O and small molecules on Ru, Rh and Ir, derived from measurements, the mean absolute error was 0.33 eV (29% of the mean size) in rev-vdW-DF2, 0.49 (43%) in r²SCAN+rVV10, 0.33 (29%) in optB88-vdW and 0.29 (25%) in RPBE. In rev-vdW-DF2, all of them were too strong. RPBE's error is mostly that of NH₃ and two alkanes, which it binds too weakly or not at all. In rev-vdW-DF2, 7 differences between them of over 0.2 eV (0.61 on average) were 25% off, and 100% had the right sign. So rev-vdW-DF2 missed our pass mark (0.2 eV and 25%, with differences under 50% off and 85% right in sign). Trends between faces are barely tested. No measured case had a halogen, a precursor or a large ligand, or was on Mo or a compound."], "this_network": {"fragments": 62, "steps": {"with a saddle": 86, "with no saddle on their lowest proposed path": 2, "with an estimated top": 1, "dropped, since a fragment of theirs falls apart by itself": 1}, "layers": 12}, "how_steps_are_given": "Each functional's list is the reaction energy and the barrier (electronic, in eV), and log10 of the rate constant per second at 200, 300 and 400 °C. All are for the bare face, and count from reactants that lie apart, so crowding changes them. A rate is the constant times each reactant's coverage, and a landing's is for one site at its dose's pressure. The bonds and the prefactor are rev-vdW-DF2's, and the prefactor goes with the electronic barrier at 300 °C. The lists of fastest steps rank only scissions, chosen transfers and desorption, and not additions or most other reverse steps, which may be faster.", "cycle": {"simulation": "rev-vdW-DF2's at 300 °C", "outcome": "self-limited growth", "its last cycle's balance for each Rh atom, to two figures, without traces but with side reactions, which an endless supply of gas can make huge": "Rh(hfac)(CO)2(g) + 7.9 H2(g) → Rh(s) + 0.52 CF3CHO(g) + 0.52 CO2(g) + 2.4 CO(g) + 3 CH4(g) + 4.4 HF(g)", "route": "One closed route along that cycle's net flows, for one unit of Rh. Others run beside it, so its net reaction needn't be the balance.", "net": {"reaction": "Rh(hfac)(CO)2(g) + 17/2 H2(g) → Rh(s) + 4 CO(g) + 3 CH4(g) + 6 HF(g)", "electronic energy, and free energy at 200, 300 and 400 °C with each gas at 1 bar, in eV": {"rev-vdW-DF2": [-3.08, -5.55, -6.24, -6.91], "r²SCAN+rVV10": [-3.13, -5.6, -6.29, -6.96], "optB88-vdW": [-3.05, -5.51, -6.21, -6.88], "RPBE": [-4.66, -7.13, -7.82, -8.49]}, "agreement": "The functionals agree on the sign at 300 °C, where they differ by up to 1.61 eV, or 24% of its mean size.", "by_other_methods": {"about": "Enthalpy at 298 K, partly from measurement. The gases and the solid's free atoms are in each method, in Gaussians, with rev-vdW-DF2's vibrations. The atoms condense by their elements' measured enthalpies of sublimation (CRC Handbook, 2000), and a compound forms from its elements in rev-vdW-DF2. It has no spin–orbit coupling, whose lowering of a heavy atom would put deposition further downhill. No rate or simulation uses it. Against the tabulated enthalpies of 12 reductions of gaseous halides and oxides by H₂, the mean absolute error was 0.46 eV (20% of the mean size) in ωB97M-V, 0.55 (23%) in ωB97M(2) and 0.35 (15%) in CCSD(T). So ωB97M-V missed our pass mark (0.5 eV and 15%). On the 26 reactions by which the slabs' methods were checked, the mean absolute error was 0.72 eV (21% of the mean size) in ωB97M-V, 0.85 (25%) in ωB97M(2) and 0.32 (9.4%) in CCSD(T). On the 3 that burn ligands, the mean absolute error was 1.68 eV (2.7% of the mean size) in ωB97M-V, 1.68 (2.7%) in ωB97M(2) and 0.32 (2.1%) in CCSD(T) (on the 1 that gave a value). No scored case had Rh or Ir.", "enthalpy_at_25_°C_eV": {"CCSD(T)": -4.7, "ωB97M-V": -4.65, "ωB97M(2)": -4.33}}}, "doses": [{"dose": "Rh(hfac)(CO)2", "sum": "Rh(hfac)(CO)2(g) + 2 C* → Rh(s) + 4 CO(g) + HF(g) + 5 CF*", "steps": [{"step": "Rh(hfac)(CO)2(g) → Rh(hfac)(CO)2*", "rev-vdW-DF2": [-4.26, 0.0, 3.6, 3.6, 3.5], "r²SCAN+rVV10": [-5.2, 0.0, 3.6, 3.6, 3.5], "optB88-vdW": [-4.24, 0.0, 3.6, 3.6, 3.5], "RPBE": [-1.37, 0.0, 3.6, 3.6, 3.5]}, {"step": "Rh(hfac)(CO)2* → Rh(CO)2* + hfac*", "rev-vdW-DF2": [0.1, 0.91, 3.9, 5.5, 6.7], "r²SCAN+rVV10": [0.18, 0.93, 3.6, 5.3, 6.5], "optB88-vdW": [0.1, 0.9, 3.9, 5.5, 6.7], "RPBE": [-0.17, 0.87, 4.2, 5.8, 7.0], "bonds_at_the_saddle": "Rh–O 2.82 Å", "log10_prefactor": 13.5}, {"step": "hfac* → CF3C(O)CC(CF3)O* + H*", "rev-vdW-DF2": [-0.26, 0.57, 8.5, 9.4, 9.9], "r²SCAN+rVV10": [-0.37, 0.54, 8.9, 9.6, 10.2], "optB88-vdW": [-0.17, 0.68, 7.4, 8.4, 9.1], "RPBE": [-0.12, 0.66, 7.6, 8.6, 9.3], "bonds_at_the_saddle": "C–H 1.44 Å", "log10_prefactor": 14.4}, {"step": "CF3C(O)CC(CF3)O* → CF2C(O)CC(CF3)O* + F*", "rev-vdW-DF2": [0.01, 0.98, 2.8, 4.6, 5.9], "r²SCAN+rVV10": [-0.07, 1.01, 2.5, 4.4, 5.7], "optB88-vdW": [-0.03, 0.95, 3.2, 4.9, 6.1], "RPBE": [0.15, 1.14, 1.1, 3.2, 4.7], "bonds_at_the_saddle": "C–F 1.89 Å", "log10_prefactor": 13.3}, {"step": "CF2C(O)CC(CF3)O* → CF3C(O)CC(CF)O* + F*", "rev-vdW-DF2": [-0.7, 0.52, 7.9, 8.9, 9.6], "r²SCAN+rVV10": [-0.8, 0.59, 7.2, 8.3, 9.0], "optB88-vdW": [-0.77, 0.44, 8.8, 9.6, 10.2], "RPBE": [-0.77, 0.41, 9.1, 9.9, 10.4], "bonds_at_the_saddle": "C–F 1.91 Å", "log10_prefactor": 13.5}, {"step": "CF3C(O)CC(CF)O* → CF3C(O)CCO* + CF*", "rev-vdW-DF2": [-0.49, 0.87, 4.9, 6.5, 7.6], "r²SCAN+rVV10": [-0.55, 0.91, 4.5, 6.2, 7.3], "optB88-vdW": [-0.39, 0.88, 4.8, 6.4, 7.5], "RPBE": [-0.45, 0.86, 5.0, 6.6, 7.7], "bonds_at_the_saddle": "C–C 2.18 Å", "log10_prefactor": 14.1}, {"step": "CF3C(O)CCO* → CC(CF3)O* + CO*", "rev-vdW-DF2": [-0.71, 0.54, 7.8, 8.7, 9.4], "r²SCAN+rVV10": [-0.74, 0.53, 7.8, 8.8, 9.4], "optB88-vdW": [-0.69, 0.53, 7.8, 8.8, 9.4], "RPBE": [-0.97, 0.52, 7.9, 8.9, 9.5], "bonds_at_the_saddle": "C–C 1.95 Å", "log10_prefactor": 13.5}, {"step": "CC(CF3)O* → CF3CO* + C*", "rev-vdW-DF2": [-1.2, 0.73, 5.5, 6.8, 7.7], "r²SCAN+rVV10": [-1.4, 0.72, 5.6, 6.9, 7.8], "optB88-vdW": [-1.12, 0.79, 4.9, 6.3, 7.3], "RPBE": [-0.96, 0.8, 4.7, 6.2, 7.2], "bonds_at_the_saddle": "C–C 1.85 Å", "log10_prefactor": 13.2}, {"step": "CF3CO* → CCF3* + O*", "rev-vdW-DF2": [-0.23, 1.03, 2.4, 4.3, 5.6], "r²SCAN+rVV10": [-0.32, 1.11, 1.6, 3.6, 5.0], "optB88-vdW": [-0.18, 1.01, 2.6, 4.5, 5.8], "RPBE": [-0.13, 1.02, 2.5, 4.4, 5.7], "bonds_at_the_saddle": "O–C 2.08 Å", "log10_prefactor": 13.3}, {"step": "CCF3* → CCF2* + F*", "rev-vdW-DF2": [0.08, 0.97, 3.1, 4.9, 6.2], "r²SCAN+rVV10": [-0.01, 1.03, 2.5, 4.4, 5.7], "optB88-vdW": [0.05, 0.93, 3.5, 5.2, 6.4], "RPBE": [0.22, 1.07, 2.1, 4.0, 5.4], "bonds_at_the_saddle": "C–F 2.13 Å", "log10_prefactor": 13.4}, {"step": "Rh(CO)2* → Rh(CO)* + CO*", "rev-vdW-DF2": [0.14, 0.18, 10.3, 10.6, 10.8], "r²SCAN+rVV10": [0.11, 0.11, 11.1, 11.3, 11.4], "optB88-vdW": [0.18, 0.22, 9.9, 10.2, 10.5], "RPBE": [0.23, 0.35, 8.6, 9.2, 9.6], "bonds_at_the_saddle": "Rh–O 3.03 Å", "log10_prefactor": 12.2}, {"step": "CCF2* → CF2* + C*", "rev-vdW-DF2": [-0.6, 0.99, 3.3, 5.1, 6.3], "r²SCAN+rVV10": [-0.73, 0.99, 3.3, 5.0, 6.3], "optB88-vdW": [-0.56, 1.0, 3.2, 5.0, 6.2], "RPBE": [-0.51, 0.96, 3.6, 5.3, 6.5], "bonds_at_the_saddle": "C–C 2.00 Å", "log10_prefactor": 13.7}, {"step": "Rh(CO)* → Rh* + CO*", "rev-vdW-DF2": [-0.11, 0.23, 10.5, 11.0, 11.3], "r²SCAN+rVV10": [-0.09, 0.24, 10.4, 10.9, 11.2], "optB88-vdW": [-0.16, 0.17, 11.1, 11.5, 11.7], "RPBE": [-0.18, 0.12, 11.7, 11.9, 12.1], "bonds_at_the_saddle": "Rh–C 2.56 Å", "log10_prefactor": 13.0}, {"step": "CF2* → CF* + F*", "rev-vdW-DF2": [-0.89, 0.31, 9.6, 10.1, 10.5], "r²SCAN+rVV10": [-1.04, 0.27, 10.1, 10.5, 10.9], "optB88-vdW": [-0.86, 0.3, 9.8, 10.3, 10.6], "RPBE": [-0.77, 0.42, 8.5, 9.2, 9.7], "bonds_at_the_saddle": "F–C 1.73 Å", "log10_prefactor": 12.9}, {"step": "C* + F* → CF*", "times": "3", "rev-vdW-DF2": [0.42, 1.39, -1.5, 1.0, 2.9], "r²SCAN+rVV10": [0.61, 1.61, -3.8, -0.9, 1.2], "optB88-vdW": [0.43, 1.4, -1.6, 1.0, 2.8], "RPBE": [0.3, 1.3, -0.6, 1.8, 3.5], "bonds_at_the_saddle": "C–F 1.83 Å", "log10_prefactor": 13.3}, {"step": "C* + O* → CO*", "rev-vdW-DF2": [-0.24, 1.76, -6.1, -2.8, -0.5], "r²SCAN+rVV10": [-0.05, 1.95, -8.1, -4.5, -2.0], "optB88-vdW": [-0.37, 1.76, -6.1, -2.8, -0.5], "RPBE": [-0.64, 1.67, -5.1, -2.0, 0.2], "bonds_at_the_saddle": "C–O 1.87 Å", "log10_prefactor": 12.6}, {"step": "CO* → CO(g)", "times": "4", "rev-vdW-DF2": [2.12, 2.12, -6.1, -2.3, 0.3], "r²SCAN+rVV10": [2.33, 2.33, -8.4, -4.2, -1.3], "optB88-vdW": [2.06, 2.06, -5.5, -1.8, 0.7], "RPBE": [1.66, 1.66, -1.3, 1.7, 3.7], "log10_prefactor": 16.3}, {"step": "F* + H* → HF*", "rev-vdW-DF2": [0.45, 0.83, 5.1, 6.6, 7.6], "r²SCAN+rVV10": [0.67, 0.98, 3.6, 5.3, 6.5], "optB88-vdW": [0.47, 0.88, 4.6, 6.1, 7.2], "RPBE": [0.19, 0.82, 5.3, 6.7, 7.7], "bonds_at_the_saddle": "F–H 1.27 Å", "log10_prefactor": 13.9}, {"step": "HF* → HF(g)", "rev-vdW-DF2": [0.21, 0.21, 11.4, 11.7, 11.8], "r²SCAN+rVV10": [0.3, 0.3, 10.5, 10.9, 11.2], "optB88-vdW": [0.23, 0.23, 11.2, 11.5, 11.7], "RPBE": [0.03, 0.03, 13.0, 13.1, 13.1], "log10_prefactor": 13.5}, {"step": "Rh* → Rh(s)", "reaction_energy_eV": {"rev-vdW-DF2": -0.83, "r²SCAN+rVV10": -0.84, "optB88-vdW": -0.76, "RPBE": -0.67}}]}, {"dose": "H2", "sum": "17/2 H2(g) + 5 CF* → 3 CH4(g) + 5 HF(g) + 2 C*", "steps": [{"step": "H2(g) → H2*", "times": "17/2", "rev-vdW-DF2": [-0.05, 0.0, 5.8, 5.7, 5.7], "r²SCAN+rVV10": [-0.08, 0.0, 5.8, 5.7, 5.7], "optB88-vdW": [-0.07, 0.0, 5.8, 5.7, 5.7], "RPBE": [0.05, 0.05, 5.8, 5.7, 5.7]}, {"step": "CF* → C* + F*", "times": "5", "rev-vdW-DF2": [-0.42, 0.97, 3.3, 5.1, 6.3], "r²SCAN+rVV10": [-0.61, 0.99, 3.1, 4.9, 6.2], "optB88-vdW": [-0.43, 0.96, 3.4, 5.2, 6.4], "RPBE": [-0.3, 1.0, 3.0, 4.8, 6.1], "bonds_at_the_saddle": "C–F 1.83 Å", "log10_prefactor": 13.7}, {"step": "H2* → 2 H*, with no saddle by assumption", "times": "17/2", "note": "Many starts of H2* fell apart as they relaxed on the learned potential PET-MAD, so the simulation lets it split and rejoin with no saddle, beside any path that has one. DFT didn't test that.", "reaction_energy_eV": {"rev-vdW-DF2": -0.99, "r²SCAN+rVV10": -1.2, "optB88-vdW": -0.89, "RPBE": -0.8}}, {"step": "C* + H* → CH*", "times": "3", "rev-vdW-DF2": [0.2, 0.85, 4.3, 5.8, 6.9], "r²SCAN+rVV10": [0.31, 0.92, 3.6, 5.2, 6.4], "optB88-vdW": [0.14, 0.87, 4.0, 5.6, 6.7], "RPBE": [0.11, 0.84, 4.4, 5.9, 7.0], "bonds_at_the_saddle": "C–H 1.39 Å", "log10_prefactor": 13.3}, {"step": "CH* + H* → CH2*", "times": "3", "rev-vdW-DF2": [0.77, 0.79, 4.3, 5.9, 7.0], "r²SCAN+rVV10": [0.81, 0.84, 3.8, 5.5, 6.7], "optB88-vdW": [0.76, 0.81, 4.3, 5.8, 6.9], "RPBE": [0.74, 0.77, 4.6, 6.1, 7.2], "bonds_at_the_saddle": "C–H 1.42 Å", "log10_prefactor": 12.8}, {"step": "CH2* + H* → CH3*", "times": "3", "rev-vdW-DF2": [0.22, 0.56, 6.2, 7.5, 8.3], "r²SCAN+rVV10": [0.33, 0.67, 5.1, 6.5, 7.5], "optB88-vdW": [0.08, 0.45, 7.4, 8.4, 9.2], "RPBE": [0.04, 0.42, 7.6, 8.6, 9.3], "bonds_at_the_saddle": "C–H 1.66 Å", "log10_prefactor": 12.4}, {"step": "CH3* + H* → CH4*", "times": "3", "rev-vdW-DF2": [0.12, 0.59, 7.1, 8.3, 9.2], "r²SCAN+rVV10": [0.27, 0.69, 6.1, 7.5, 8.4], "optB88-vdW": [0.0, 0.57, 7.4, 8.5, 9.3], "RPBE": [-0.28, 0.46, 8.5, 9.4, 10.1], "bonds_at_the_saddle": "C–H 1.53 Å", "log10_prefactor": 13.5}, {"step": "CH4* → CH4(g)", "times": "3", "rev-vdW-DF2": [0.15, 0.15, 11.0, 11.2, 11.2], "r²SCAN+rVV10": [0.22, 0.22, 10.3, 10.6, 10.7], "optB88-vdW": [0.2, 0.2, 10.6, 10.8, 10.9], "RPBE": [-0.13, 0.0, 13.0, 13.1, 13.1], "log10_prefactor": 12.5}, {"step": "F* + H* → HF*", "times": "5", "values": "as above"}, {"step": "HF* → HF(g)", "times": "5", "values": "as above"}]}]}, "competing_reactions": {"fastest_steps_of_each_reactant_and_ligand": {"Rh(hfac)(CO)2*": [{"step": "Rh(hfac)(CO)2* → Rh(hfac)(CO)* + CO*", "rev-vdW-DF2": [-0.08, 0.22, 10.6, 11.0, 11.3], "r²SCAN+rVV10": [-0.05, 0.2, 10.8, 11.2, 11.5], "optB88-vdW": [-0.08, 0.21, 10.7, 11.1, 11.4], "RPBE": [-0.2, 0.19, 10.9, 11.3, 11.5], "bonds_at_the_saddle": "Rh–C 2.76 Å", "log10_prefactor": 12.9}, {"step": "Rh(hfac)(CO)2* → Rh(CO)2* + hfac*", "values": "as above"}, {"step": "Rh(hfac)(CO)2* → Rh(CF3C(O)CC(CF3)O)(CO)2* + H*", "rev-vdW-DF2": [0.31, 1.14, 2.6, 4.5, 5.8], "r²SCAN+rVV10": [0.29, 1.2, 2.0, 4.0, 5.4], "optB88-vdW": [0.4, 1.23, 1.7, 3.7, 5.2], "RPBE": [0.28, 1.21, 1.8, 3.9, 5.3], "bonds_at_the_saddle": "C–H 1.62 Å", "log10_prefactor": 14.5}, {"step": "Rh(hfac)(CO)2* → Rh(hfac)(CO)2(g)", "rev-vdW-DF2": [4.26, 4.26, -25.9, -18.0, -12.5], "r²SCAN+rVV10": [5.2, 5.2, -36.0, -26.3, -19.5], "optB88-vdW": [4.24, 4.24, -25.7, -17.8, -12.3], "RPBE": [1.37, 1.37, 4.9, 7.4, 9.2], "log10_prefactor": 19.4}], "H2*": [{"step": "H2* → 2 H*", "note": "Its lowest proposed path had no saddle. Any further barrier is the height of a pose on that path over the lowest one.", "rev-vdW-DF2": [-0.99, 0.01, 12.6, 12.7, 12.8], "r²SCAN+rVV10": [-1.2, 0.03, 12.4, 12.5, 12.6], "optB88-vdW": [-0.89, 0.01, 12.6, 12.7, 12.8], "RPBE": [-0.8, 0.0, 13.0, 13.1, 13.1], "log10_prefactor": 12.8}, {"step": "H2* → H2(g)", "rev-vdW-DF2": [0.05, 0.05, 11.3, 11.2, 11.2], "r²SCAN+rVV10": [0.08, 0.08, 11.0, 11.0, 11.0], "optB88-vdW": [0.07, 0.07, 11.1, 11.1, 11.1], "RPBE": [-0.05, 0.0, 12.4, 12.1, 11.9], "log10_prefactor": 11.7}], "CO*": [{"step": "CO* → CO(g)", "values": "as above"}, {"step": "CO* → C* + O*", "rev-vdW-DF2": [0.24, 2.0, -8.6, -5.0, -2.5], "r²SCAN+rVV10": [0.05, 2.01, -8.7, -5.1, -2.5], "optB88-vdW": [0.37, 2.13, -10.0, -6.1, -3.4], "RPBE": [0.64, 2.31, -11.9, -7.7, -4.8], "bonds_at_the_saddle": "C–O 1.87 Å", "log10_prefactor": 12.6}], "hfac*": [{"step": "hfac* → CF3C(O)CC(CF3)O* + H*", "values": "as above"}, {"step": "hfac* → CHC(CF3)O* + CF3CO*", "rev-vdW-DF2": [-0.51, 0.6, 7.1, 8.2, 8.9], "r²SCAN+rVV10": [-0.62, 0.58, 7.3, 8.4, 9.1], "optB88-vdW": [-0.46, 0.64, 6.7, 7.9, 8.7], "RPBE": [-0.5, 0.63, 6.8, 7.9, 8.8], "bonds_at_the_saddle": "C–C 1.90 Å", "log10_prefactor": 13.5}]}, "the_precursor_alone": {"about": "One dose and purge of the precursor on the clean face at 400 °C, in rev-vdW-DF2's simulation.", "gases_given_off_less_taken_up_per_nm2": {"CO(g)": 5.4, "Rh(hfac)(CO)2(g)": -2.6, "HF(g)": 2.6, "CO2(g)": 2.3, "CF3CHO(g)": 0.047, "H2(g)": 0.011}, "left_on_each_nm2": {"CF*": 5.8, "CCF3*": 2.0, "CF3CO*": 0.42, "F*": 0.12}, "one_of_its_routes": "Rh(hfac)(CO)2(g) → Rh(s) + CCF3* + CO2(g) + 2 CO(g) + HF(g) + 2 CF*", "steps": [{"step": "Rh(hfac)(CO)2(g) → Rh(hfac)(CO)2*", "values": "as above"}, {"step": "Rh(hfac)(CO)2* → Rh(hfac)(CO)* + CO*", "values": "as above"}, {"step": "Rh(hfac)(CO)* → Rh(hfac)* + CO*", "rev-vdW-DF2": [0.27, 0.46, 8.0, 8.9, 9.5], "r²SCAN+rVV10": [0.27, 0.43, 8.4, 9.2, 9.7], "optB88-vdW": [0.27, 0.45, 8.1, 8.9, 9.5], "RPBE": [0.26, 0.47, 7.9, 8.8, 9.4], "bonds_at_the_saddle": "Rh–C 2.78 Å", "log10_prefactor": 12.9}, {"step": "Rh(hfac)* → Rh* + hfac*", "rev-vdW-DF2": [-0.06, 0.33, 8.8, 9.4, 9.8], "r²SCAN+rVV10": [-0.02, 0.31, 9.0, 9.6, 10.0], "optB88-vdW": [-0.07, 0.32, 8.9, 9.5, 9.9], "RPBE": [-0.18, 0.39, 8.2, 8.9, 9.4], "bonds_at_the_saddle": "Rh–O 2.92 Å", "log10_prefactor": 12.3}, {"step": "hfac* → CF3C(O)CC(CF3)O* + H*", "values": "as above"}, {"step": "CF3C(O)CC(CF3)O* → CF2C(O)CC(CF3)O* + F*", "values": "as above"}, {"step": "CF2C(O)CC(CF3)O* → CF3C(O)CC(CF)O* + F*", "values": "as above"}, {"step": "CF3C(O)CC(CF)O* → CF3C(O)CCO* + CF*", "values": "as above"}, {"step": "CF3C(O)CCO* → CC(CF3)O* + CO*", "values": "as above"}, {"step": "CC(CF3)O* → CF3CO* + C*", "values": "as above"}, {"step": "CF3CO* → CCF3* + O*", "values": "as above"}, {"step": "CO* + O* → CO2*", "rev-vdW-DF2": [0.68, 0.94, 2.1, 3.9, 5.1], "r²SCAN+rVV10": [0.67, 1.07, 0.8, 2.8, 4.1], "optB88-vdW": [0.71, 0.95, 2.0, 3.8, 5.0], "RPBE": [0.76, 0.96, 2.0, 3.7, 5.0], "bonds_at_the_saddle": "O–C 1.75 Å", "log10_prefactor": 12.1}, {"step": "CO2* → CO2(g)", "rev-vdW-DF2": [0.43, 0.43, 11.8, 12.6, 13.1], "r²SCAN+rVV10": [0.75, 0.75, 8.4, 9.8, 10.7], "optB88-vdW": [0.4, 0.4, 12.2, 12.9, 13.1], "RPBE": [-0.47, 0.0, 13.0, 13.1, 13.1], "log10_prefactor": 16.4}, {"step": "CO* → CO(g)", "times": "2", "values": "as above"}, {"step": "C* + F* → CF*", "values": "as above"}, {"step": "F* + H* → HF*", "values": "as above"}, {"step": "HF* → HF(g)", "values": "as above"}, {"step": "Rh* → Rh(s)", "values": "as above"}]}, "by_thermodynamics": {"about": "Each reactant's most favourable overall reaction by itself or with the film, whatever its rate, among the calculated solids and this network's gases, by rev-vdW-DF2's free energy at 300 °C.", "Rh(hfac)(CO)2": {"reaction": "2/3 Rh(s) + Rh(hfac)(CO)2(g) → 5/3 RhF3(s) + 5 C(s) + 2 CO2(g) + HF(g)", "electronic energy, and free energy at 200, 300 and 400 °C with each gas at 1 bar, in eV": {"rev-vdW-DF2": [-2.34, -3.23, -3.4, -3.56], "r²SCAN+rVV10": [-3.15, -4.04, -4.2, -4.36], "optB88-vdW": [-2.96, -3.85, -4.02, -4.18], "RPBE": [-0.99, -1.88, -2.05, -2.21]}, "agreement": "The functionals agree on the sign at 300 °C, where they differ by up to 2.15 eV, or 63% of its mean size."}, "H2": "none"}, "decomposition_in_the_gas": {"method": "Single points in Gaussian bases in our DFT code, on PBE0-D3(BJ) structures, for the single steps that a search with the learned potential OrbMol-v2 found likeliest. Saddles have transition-state theory's rates, and bonds that break without one a ceiling, from rejoining at every collision. The rates are for 10 Pa of the vapour in 100 Pa of N2, and are forward ones alone, so less is lost where the products rejoin. Surfaces, chains and routes of several steps aren't counted, and can be far faster. Against 5 measured rates of silanes' and aluminium alkyls' eliminations at high pressure, the rates were off by a mean factor of 18.1 in ωB97M-V, 19.8 in PBE0-D3(BJ) and 86.0 in r²SCAN-D4. As free-energy barriers, in ωB97M-V, 8 differences between them of over 0.2 eV (0.68 on average) were 29% off, and 100% had the right sign. So ωB97M-V missed our pass mark (tenfold, with differences under 50% off and 85% right in sign). No transition metal's rate was checked, nor the slowing at low pressure. These rates aren't in the simulation.", "Rh(hfac)(CO)2": {"fastest_at_400_°C": "Rh(hfac)(CO)2 → Rh(hfac)(CO) + CO", "log10 of a ceiling on the calculated channels' forward rate per second at 200, 300 and 400 °C": {"ωB97M-V": [-3.6, 0.2, 2.9], "PBE0-D3(BJ)": [-6.6, -2.2, 0.8], "r²SCAN-D4": [-8.3, -3.6, -0.4], "ωB97M(2)": [-6.4, -2.1, 1.0], "CCSD(T)": [-5.9, -1.6, 1.3]}}, "H2": {"fastest_at_400_°C": "H2 → 2 H", "log10 of a ceiling on the calculated channels' forward rate per second at 200, 300 and 400 °C": {"ωB97M-V": [-39.8, -31.6, -25.8], "PBE0-D3(BJ)": [-38.0, -30.1, -24.5], "r²SCAN-D4": [-39.4, -31.3, -25.6], "ωB97M(2)": [-39.8, -31.6, -25.8], "CCSD(T)": [-40.2, -31.9, -26.1]}}}}, "simulated_growth": {"about": "Simulated every 25 °C. Growth is the metal's atoms a nm² in the last cycle, and counts from 0.15. It's unlimited, as in chemical vapour deposition, if it's over 30 or if a dose of the precursor by itself still deposits over a quarter as much after 200 to 1,900 s of it, on the shared steps, which lack any traps or routes that this cycle's add. That deposit may then still be changing, by tenfold or more. What one reactant deposits otherwise is named at about that share, and etching is a net loss of the metal. Such rates assume an endless supply of gas. Self-limited growth needn't be saturated, since the cycle may clear the residues that stop a reactant by itself. A window is where growth is self-limited, the metal's share of the deposit is within 9 at.% of the film's, the precursor doesn't go on depositing with its residues, and no foreign solid is named. One is named only if it's favoured at the end of every dose (in unlimited growth, of the precursor's), among the elements and the incomplete set of compounds, nearly all binary, that were calculated. The face also has to hold over one atom a nm² of each of its foreign elements, even if only in whole ligands, so a solid may be favoured within a window too. Of several, the one that gains most for each of its atoms is named, though another may be more stable. All four functionals put every checked deposition from a halide, a carbonyl or RuO4 too far uphill, by about half of its enthalpy's mean size, so a lack of growth, or etching, may be false even where they agree.", "doubt": "The precursor's carbon has no sink in the model's main runs, so any that stays shuts the face, and limits the growth by assumption. A lack of deposition by the precursor alone, or a window's upper end, is therefore no sign that it's stable. In the other limit, if its carbon can also become graphite with no barrier, which may be too easy, the precursor alone still stops up to 650 °C in rev-vdW-DF2. Other residues, or fragments that don't reach bare C, can still shut the face, so that is no sign of stability either. Whether rev-vdW-DF2 has a window rests on which adsorbates are assumed to crowd each other.", "rev-vdW-DF2": {"outcomes": {"50 °C": "no growth of Rh, with solid C favoured", "75 to 175 °C": "no growth of Rh", "200 to 600 °C": "self-limited growth", "625 to 650 °C": "no growth of Rh"}, "°C": [100, 150, 200, 250, 300, 350, 400], "Rh in a cycle": [0.014, 0.075, 0.21, 0.47, 0.47, 0.39, 0.32], "Rh from the precursor alone, with no sink for its carbon": [0, 0, 0, 0, 0, 0, 0], "Rh from the precursor alone, if its residues can form solids, and its carbon graphite, with no barrier": [0, 0, 0, 0, 0, 0, 0], "C left in broken ligands by its first dose": [7.7, 7.6, 8.8, 9.3, 9.8, 10, 11], "at_175_°C_where_the_cycles_give_no_growth": {"left_on_each_nm2": {"C*": 6.4, "CO*": 0.25, "CF*": 0.12}, "most_limiting_step": "CH3* + H* → CH4*, in the dose and purge of H2. Its barrier on the bare face is 0.59 eV. Made ten times faster both ways, it raises the growth a few cycles later from 0.13 to 0.5, the most of 31 tried that pile up no residue. Over the last 20 of 200 more cycles the mean growth is 0.5 with that haste, and 0.13 without."}}, "r²SCAN+rVV10": {"outcomes": {"50 to 150 °C": "no growth of Rh", "175 to 650 °C": "self-limited growth"}, "°C": [100, 150, 200, 250, 300, 350, 400], "Rh in a cycle": [0, 0.14, 0.65, 1.1, 1.5, 1.6, 1.6], "Rh from the precursor alone, with no sink for its carbon": [0, 0.014, 0, 0, 0, 0, 0], "Rh from the precursor alone, if its residues can form solids, and its carbon graphite, with no barrier": [0, 0.011, 0, 0, 0, 0, 0], "still_changing_in_the_last_cycle": "75 to 125 °C", "earlier_cycles_that_did_grow_where_the_last_doesn't,_if_ten_or_more": {"150 °C": 21}, "C left in broken ligands by its first dose": [8.3, 7.8, 8.0, 9.7, 9.6, 9.8, 10], "at_150_°C_where_the_cycles_give_no_growth": {"left_on_each_nm2": {"CO*": 8.2, "H*": 2.7, "C*": 1.1, "CF*": 0.17}, "most_limiting_step": "CO* → CO(g), in the dose and purge of Rh(hfac)(CO)2. Its barrier on the bare face is 2.33 eV. Made ten times faster both ways, it raises the growth a few cycles later from 0.14 to 0.3, the most of 23 tried that pile up no residue. Over the last 20 of 200 more cycles the mean growth is 0.39 with that haste, and 0.14 without."}}, "optB88-vdW": {"outcomes": {"50 to 75 °C": "no growth of Rh, with solid C favoured", "100 °C": "no growth of Rh", "125 to 650 °C": "self-limited growth, with solid C favoured"}, "°C": [100, 150, 200, 250, 300, 350, 400], "Rh in a cycle": [0.021, 0.38, 1.0, 1.2, 1.3, 1.0, 0.76], "Rh from the precursor alone, with no sink for its carbon": [0, 0, 0, 0, 0, 0, 0], "Rh from the precursor alone, if its residues can form solids, and its carbon graphite, with no barrier": [0, 0, 0, 0, 0, 0, 0], "still_changing_in_the_last_cycle": "75 to 100 °C", "C left in broken ligands by its first dose": [8.2, 8.4, 9.2, 9.5, 10, 10, 10], "at_100_°C_where_the_cycles_give_no_growth": {"left_on_each_nm2": {"CO*": 9.9, "C*": 0.11, "CF*": 0.11}, "most_limiting_step": "CO* → CO(g), in the dose and purge of Rh(hfac)(CO)2. Its barrier on the bare face is 2.06 eV. Made ten times faster both ways, it raises the growth a few cycles later from 0.02 to 0.072, the most of 13 tried that pile up no residue. Over the last 20 of 200 more cycles the mean growth is 0.095 with that haste, and 0.019 without."}}, "RPBE": {"outcomes": {"50 to 125 °C": "no growth of Rh", "150 to 600 °C": "no growth of Rh, with solid C favoured", "625 to 650 °C": "no growth of Rh"}, "°C": [100, 150, 200, 250, 300, 350, 400], "Rh in a cycle": [0.0056, 0.013, 0.031, 0.031, 0.04, 0.046, 0.039], "Rh from the precursor alone, with no sink for its carbon": [0.0099, 0, 0, 0, 0, 0, 0], "Rh from the precursor alone, if its residues can form solids, and its carbon graphite, with no barrier": [0.01, 0, 0, 0, 0, 0, 0], "C left in broken ligands by its first dose": [5.7, 4.7, 10, 9.9, 7.4, 6.4, 5.5], "at_400_°C_where_the_cycles_give_no_growth": {"left_on_each_nm2": {"C*": 6.8}, "most_limiting_step": "CH3* + H* → CH4*, in the dose and purge of H2. Its barrier on the bare face is 0.46 eV. Made ten times faster both ways, it raises the growth a few cycles later from 0.039 to 0.12, the most of 24 tried that pile up no residue. Over the last 20 of 200 more cycles the mean growth is 0.13 with that haste, and 0.039 without."}}, "rev-vdW-DF2, if every adsorbate crowds every other": {"50 to 125 °C": "no growth of Rh, with solid C favoured", "150 to 325 °C": "self-limited growth, with solid C favoured", "350 °C": "no growth of Rh, with solid C favoured", "375 to 650 °C": "no growth of Rh"}}, "one_simulated_cycle": {"about": "Cycle 5 of rev-vdW-DF2's simulation at 300 °C, on each nm². Only the largest amounts are given.", "doses": [{"dose": "Rh(hfac)(CO)2", "gases_given_off_less_taken_up": {"CO(g)": 1.1, "Rh(hfac)(CO)2(g)": -0.47, "CF3CHO(g)": 0.24, "CO2(g)": 0.24, "HF(g)": 0.13, "H2(g)": 0.045}, "left_after_its_purge": {"C*": 5.7, "CF*": 1.9}}, {"dose": "H2", "gases_given_off_less_taken_up": {"H2(g)": -3.7, "HF(g)": 1.9, "CH4(g)": 1.4, "C2H4(g)": 0.0061}, "left_after_its_purge": {"C*": 6.2}}]}, "simulated_window_up_to_400_°C": {"rev-vdW-DF2": "200 to 400 °C", "r²SCAN+rVV10": "175 to 400 °C", "optB88-vdW": "none", "RPBE": "none", "agreement": "The functionals disagree on whether there is one.", "rev-vdW-DF2, if every adsorbate crowds every other": "none", "what the precursor's own deposition leaves of each window if its carbon can also become graphite with no barrier": {"rev-vdW-DF2": "200 to 400 °C", "r²SCAN+rVV10": "175 to 400 °C"}, "caveat": "Within rev-vdW-DF2's window, a long dose of the precursor by itself favours solid C. It might go on decomposing on that solid, which the model can't show, so a real window may end far lower.", "solids_within_a_cycle": "At 300 °C rev-vdW-DF2 favours solid C after Rh(hfac)(CO)2, by 0.61 eV an atom. The model keeps such atoms on top, for another dose to remove, so a real film may be less pure, or that solid.", "self-limited growth, without the window's other conditions": {"rev-vdW-DF2": "200 to 400 °C", "r²SCAN+rVV10": "175 to 400 °C", "optB88-vdW": "125 to 400 °C", "RPBE": "none"}}}